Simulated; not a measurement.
{"formula": "Ba3SrSn12", "space_group": "Pmm2", "property": "Bader charges", "method": {"name": "r²SCAN, with Bader's analysis of the density", "program": "our DFT code", "known_error": "In our tests on over 100 crystals, our DFT code's and VASP's mean charges of an element differed by 0.01 e in the median, and by about 0.3 e at most, in perchlorates, where our DFT code's match a calculation with all the electrons."}, "notes": ["A Bader charge is not an oxidation state: in a salt it's usually smaller, and in an alloy it also counts how the atoms share the space.", "Our own script averages the atoms' charges, and gives any maximum of the density on a bond between two like atoms of a non-metal or metalloid to those atoms.", "Electrons between the atoms, as in an electride, count as an atom's unless the density has a maximum there.", "The values leave out spin–orbit coupling.", "The remaining notes are on the crystal's structure and ground state.", "r²SCAN puts grey tin, the reference for Sn, about 0.1 eV per atom too far below white tin, the metal (against the real difference in Mehl et al., arXiv:2010.07168). So a metal's formation energy can be about 0.1 eV too high for each Sn atom, as our fit to measured intermetallics also finds, with a wide scatter. That changes its energy above the hull only where elemental Sn is a competing phase."], "structure": {"cell": {"a": 5.603, "b": 7.268, "c": 12.588}, "sites": [["Ba", "1a", 0, 0, 0], ["Ba", "1b", 0, 0.5, 0.5003], ["Ba", "1c", 0.5, 0, 0.6663], ["Sr", "1d", 0.5, 0.5, 0.1669], ["Sn", "1a", 0, 0, 0.4673], ["Sn", "1b", 0, 0.5, 0.9769], ["Sn", "1c", 0.5, 0, 0.1912], ["Sn", "1d", 0.5, 0.5, 0.6987], ["Sn", "2g", 0, 0.2112, 0.2604], ["Sn", "2g", 0, 0.2936, 0.7676], ["Sn", "2h", 0.5, 0.2094, 0.3986], ["Sn", "2h", 0.5, 0.2924, 0.9067]], "relaxed_in": "r²SCAN", "starting_structure": "a calculated one from the Materials Project"}, "values": {"mean_charges_e": {"Ba": 1.24, "Sr": 1.4, "Sn": -0.43}, "mean_basin_volumes_Å3": {"Ba": 28.9, "Sr": 21.9, "Sn": 33.7}}, "ground_state": {"method": "r²SCAN", "program": "our DFT code", "energy_above_hull_meV_per_atom": 42, "magnetic_order": "none"}, "run_times": {"this_property": ["Our DFT code, r²SCAN single point with Bader charges (16 atoms, 180 k-points): 53 s on 16 vCPUs (Intel Xeon)."]}}